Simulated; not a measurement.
{"formula": "Mg2RuGa3", "space_group": "P6_3/mmc", "property": "Bader charges", "method": {"name": "r²SCAN, with Bader's analysis of the density", "program": "our DFT code", "known_error": "In our tests on over 100 crystals, our DFT code's and VASP's mean charges of an element differed by 0.01 e in the median, and by about 0.3 e at most, in perchlorates, where our DFT code's match a calculation with all the electrons."}, "notes": ["A Bader charge is not an oxidation state: in a salt it's usually smaller, and in an alloy it also counts how the atoms share the space.", "Our own script averages the atoms' charges, and gives any maximum of the density on a bond between two like atoms of a non-metal or metalloid to those atoms.", "Electrons between the atoms, as in an electride, count as an atom's unless the density has a maximum there."], "caution": "The crystal's structure or ground state is in some doubt; see the notes after the results.", "structure": {"cell": {"a": 5.208, "c": 8.437}, "sites": [["Mg", "4f", "1/3", "2/3", 0.0449], ["Ru", "2a", 0, 0, 0], ["Ga", "6h", 0.8343, 0.6686, 0.25]], "relaxed_in": "r²SCAN", "starting_structure": "a calculated one from the Alexandria database"}, "values": {"mean_charges_e": {"Mg": 1.59, "Ru": -1.69, "Ga": -0.5}, "mean_basin_volumes_Å3": {"Mg": 6.4, "Ru": 26.6, "Ga": 19.9}}, "ground_state": {"method": "r²SCAN", "program": "our DFT code", "energy_above_hull_meV_per_atom": 48, "magnetic_order": "ferromagnetic"}, "notes_on_the_results": {"notes": ["The remaining notes are on the crystal's structure and ground state.", "The crystal lies 48 meV per atom above another structure of this formula, one built by analogy with a form of Mg₂MnGa₃, in space group Cmcm.", "DFT often gives a metal weak moments that the real one lacks, so this one's may not be real."]}, "run_times": {"this_property": ["Our DFT code, r²SCAN single point with Bader charges (12 atoms, 600 k-points, spin-polarised): 38 s on 16 vCPUs (Intel Xeon)."]}}